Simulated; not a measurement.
{"formula": "Y2SiCl2", "space_group": "P-3m1", "property": "phonon spectrum", "method": {"name": "harmonic phonons by finite displacements in r²SCAN+rVV10", "program": "The DFT code for the forces and phonopy 4.13 for the interpolation, with our own scripts for the force constants and sums", "known_error": "In our tests on crystals that r²SCAN makes metals without moments, the entropy at 298 K was typically 2% from the measured one and at worst 13% too low (13 crystals), the highest optical frequency at Γ, without any longitudinal shift, typically 4% and at worst 14% (14), and the zone's boundary wasn't tested."}, "notes": ["The force constants are from frozen waves at 4 distinct wavevectors, on a superlattice that is at least 8 Å across. The softest waves were calculated again with more k-points.", "The band gap in r²SCAN+rVV10 is too small for Born charges, so the LO–TO splitting is left out near Γ, and the top of each band of modes may be too low. So may the highest frequency, and any gap between the bands may be too wide or not be real.", "The sums over the modes are given whether or not the crystal survives to each temperature, and leave out anharmonicity and thermal expansion.", "The k-points can move a metal's low modes far: in our tests a denser mesh raised one by half in one metal, and made a large imaginary one real in another.", "An instability that the Fermi surface causes between the calculated wavevectors could be missed, as could a weak one to a uniform strain.", "The Debye temperature is that of a Debye spectrum with the same mean frequency, and can lie far from the usual one, which rests on the sound waves.", "The dispersion's lines are in the reciprocal axes of the conventional cell, and run from Γ up to the wave that doubles the primitive cell. A point with * is interpolated, which is least sure for the lowest branches, and can make a real mode imaginary. On a superlattice under 10 Å across, a low mode with * can be off by half or more, as one was in our test of HfVGe. Without the LO–TO splitting, its longitudinal modes may be too low at ζ = 0, and any interpolated point is less sure."], "caution": "Some of these results are doubtful; see the notes after them.", "values": {"has_imaginary_modes": false, "highest_frequency_cm-1": 363, "optical_frequencies_at_gamma_cm-1": [101, 101, 145, 149, 149, 165, 165, 198, 251, 261, 261, 349], "frequencies_at_zone_boundary_cm-1": {"A": [23, 23, 37, 97, 97, 133, 154, 154, 161, 161, 214, 233, 261, 261, 363], "M": [86, 97, 115, 126, 138, 152, 157, 162, 167, 173, 202, 219, 256, 303, 325], "L": [90, 95, 117, 123, 136, 150, 159, 165, 167, 178, 195, 223, 256, 303, 325]}, "dispersion_cm-1": {"(ζ, 0, 0)": {"ζ = 0": [0, 0, 0, 101, 101, 145, 149, 149, 165, 165, 198, 251, 261, 261, 349], "ζ = 1/8*": [37, 44, 66, 102, 109, 134, 150, 163, 163, 166, 198, 241, 260, 273, 343], "ζ = 1/4*": [71, 80, 104, 113, 124, 128, 150, 160, 167, 179, 200, 223, 258, 294, 328], "ζ = 3/8*": [87, 96, 110, 119, 134, 151, 152, 158, 168, 178, 207, 213, 257, 307, 319], "ζ = 1/2": [86, 97, 115, 126, 138, 152, 157, 162, 167, 173, 202, 219, 256, 303, 325]}, "(ζ, ζ, 0)": {"ζ = 0": [0, 0, 0, 101, 101, 145, 149, 149, 165, 165, 198, 251, 261, 261, 349], "ζ = 1/6*": [80, 94, 110, 114, 127, 130, 150, 161, 166, 183, 197, 217, 264, 297, 322], "ζ = 1/4*": [103, 104, 121, 126, 135, 150, 152, 166, 167, 178, 195, 207, 276, 306, 308], "ζ = 1/3*": [105, 105, 131, 138, 138, 148, 162, 165, 165, 175, 198, 198, 296, 296, 301], "ζ = 1/2": [86, 97, 115, 126, 138, 152, 157, 162, 167, 173, 202, 219, 256, 303, 325]}, "(0, 0, ζ)": {"ζ = 0": [0, 0, 0, 101, 101, 145, 149, 149, 165, 165, 198, 251, 261, 261, 349], "ζ = 1/8*": [9, 9, 13, 101, 101, 143, 150, 150, 165, 165, 200, 249, 261, 261, 351], "ζ = 1/4*": [16, 16, 25, 99, 99, 139, 152, 152, 164, 164, 205, 243, 261, 261, 357], "ζ = 3/8*": [21, 21, 34, 98, 98, 135, 153, 153, 162, 162, 211, 236, 261, 261, 361], "ζ = 1/2": [23, 23, 37, 97, 97, 133, 154, 154, 161, 161, 214, 233, 261, 261, 363]}}, "density_of_states": {"bin_width_cm-1": 20, "percent_of_modes": [0, 1, 1, 2, 7, 13, 12, 14, 15, 7, 7, 2, 2, 5, 2, 7, 3, 1, 0]}, "mean_frequency_cm-1": 175, "mean_frequency_by_element_cm-1": {"Y": 140, "Si": 279, "Cl": 159}, "debye_temperature_of_the_mean_frequency_K": 336, "widest_gap_cm-1": 10, "branch_groups": [{"branches": 10, "range_cm-1": [0, 185], "kinetic_energy_percent": {"Y": 51, "Cl": 47}}, {"branches": 5, "range_cm-1": [195, 363], "kinetic_energy_percent": {"Si": 55, "Cl": 27, "Y": 18}}], "zero_point_energy_meV_per_atom": 32.6, "vibrational_free_energy_meV_per_atom": {"50 K": 32, "100 K": 29, "200 K": 11, "298 K": -17, "600 K": -147, "1000 K": -378}, "vibrational_entropy_J_per_K_mol_atoms": {"50 K": 2.6, "100 K": 10.1, "200 K": 23.1, "298 K": 32.1, "600 K": 48.9, "1000 K": 61.5}, "isochoric_heat_capacity_J_per_K_mol_atoms": {"50 K": 6.3, "100 K": 15.3, "200 K": 21.6, "298 K": 23.3, "600 K": 24.5, "1000 K": 24.8}, "isochoric_specific_heat_at_298_K_J_per_g_K": 0.421, "mean_on_site_force_constant_N_per_m": {"Y": 117, "Si": 135, "Cl": 56}, "rms_displacement_along_one_axis_at_298_K_Å": {"Y": 0.086, "Si": 0.084, "Cl": 0.107}, "rms_displacement_along_one_axis_at_0_K_Å": {"Y": 0.04, "Si": 0.05, "Cl": 0.057}, "rms_displacement_by_axis_at_298_K_Å": {"Y": {"c": 0.094, "perpendicular to c": 0.081}, "Si": {"c": 0.087, "perpendicular to c": 0.082}, "Cl": {"c": 0.101, "perpendicular to c": 0.11}}}, "structure": {"cell": {"a": 4.048, "c": 9.184}, "sites": [["Y", "2d", "1/3", "2/3", 0.1759], ["Si", "1a", 0, 0, 0], ["Cl", "2d", "1/3", "2/3", 0.6546]], "relaxed_in": "r²SCAN+rVV10", "starting_structure": "a calculated one from the Open Quantum Materials Database"}, "ground_state": {"method": "r²SCAN+rVV10", "program": "dft", "energy_above_hull_meV_per_atom": 0, "magnetic_order": "none"}, "notes_on_the_results": {"notes": ["With so small a gap the electrons are smeared by 0.15 eV, as a metal's are, which can put some of them across it.", "The zone's boundary is listed only where a wave doubles the cell. The softest mode there has 67% of its kinetic energy on Y, 22% on Cl and 10% on Si, and moves the atoms mostly perpendicular to c.", "The displacements are rough, since they rest on long waves that slide layers, chains or molecules past one another.", "It's calculated as a metal, without LO–TO splitting, so if the real crystal has a gap, the top of each band of modes may be too low.", "The remaining notes are on the crystal's structure and ground state.", "In r²SCAN+rVV10, a gap as narrow as this crystal's is often half the real one, or less."]}, "run_times": {"this_property": ["r²SCAN+rVV10 single point (5 atoms, 864 k-points): 17 s on 4 vCPUs (Intel Xeon).", "r²SCAN+rVV10 single point, 25 runs: from 5 s (5 atoms, 1,944 k-points) to 66 s (10 atoms, 432 k-points) on 16 vCPUs, summing to 10 min.", "phonopy, phonon spectrum and thermal properties from given force constants (5 atoms): 2 s on 4 vCPUs (AMD EPYC).", "phonopy, phonon density of states from given force constants (5 atoms): 1 s on 4 vCPUs (AMD EPYC).", "phonopy, phonon dispersion from given force constants (5 atoms): 1 s on 4 vCPUs (AMD EPYC).", "Together these used 2.8 vCPU-hours."]}}